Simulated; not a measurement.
{"formula": "CaMgSi2O6", "space_group": "C2/c", "property": "surface energy and band edges", "of": {"face": "(1 1 0)", "termination": "O, with Ca at 0.51 Å beneath it as cut"}, "method": {"name": "r²SCAN on a slab, with HSE06 for the band edges that are marked so", "program": "dft", "known_error": "In our tests on ten faces, ionisation energies were on average 0.4 eV off in HSE06 and 0.8 in r²SCAN, and up to 1.1 and 1.7 too low (MgO), and seven faces' affinities 0.3 and 0.4 eV off on average, and up to 0.9 and 1.2; the surface energy is untested."}, "notes": ["The band edges are the crystal's own, and leave out the face's states in the gap.", "The cut breaks 10.8 Ca–O (2.29 to 2.44 Å) and 5.4 Mg–O (2.00 Å) bonds per nm², for the two new faces together.", "The slab is bare and stoichiometric. A learned potential (PET-OMat) chose its cut and starting positions, from which r²SCAN relaxed it, with its middle held. A reconstruction may have been missed.", "The remaining notes are on the crystal's structure and ground state.", "The gap in r²SCAN is typically 20 to 30% too narrow, by our tests."], "values": {"surface_energy_J_per_m2": 0.91, "ionisation_energy_eV": 7.59, "electron_affinity_eV": 2.22, "ionisation_energy_hse06_eV": 8.42, "electron_affinity_hse06_eV": 1.92, "gap_at_face_eV": 4.04, "filled_surface_states_above_valence_top_eV": 1.33, "tensile_surface_stress_averaged_over_directions_N_per_m": 2.1, "outer_atoms_move_out_from_slab_middle_A": {"O": 0.04}}, "structure": {"cell": {"a": 10.012, "b": 9.699, "c": 5.505, "beta": 110.84}, "sites": [["Ca", "4e", 0, 0.107, 0.25], ["Mg", "4e", 0, 0.7601, 0.25], ["Si", "8f", 0.1996, 0.417, 0.1987], ["O", "8f", 0.1143, 0.2751, 0.1114], ["O", "8f", 0.1272, 0.096, 0.6861], ["O", "8f", 0.1547, 0.4882, 0.4315]], "relaxed_in": "r²SCAN", "starting_structure": "a calculated one from the Materials Project", "slab": {"atoms": 60, "thickness_A": 20.2, "surface_cell": {"a": 5.51, "b": 6.97, "gamma": 75.2}}}, "ground_state": {"method": "r²SCAN", "program": "dft", "energy_above_hull_meV_per_atom": 80, "magnetic_order": "none"}, "notes_on_the_results": {"notes": ["The remaining notes are on the crystal's structure and ground state.", "The crystal lies 80 meV per atom above another structure of this formula, a measured one (COD 1000007) in space group C2/c too but with its atoms arranged differently."]}, "run_times": {"this_property": ["The learned potential PET-OMat, first guess at the structure, which DFT may not use (20 atoms): 11 s on 4 vCPUs (AMD EPYC).", "The learned potential PET-OMat, screening and relaxations of candidate slabs, 3 runs (at most 128 atoms): from 3.9 min (1 face) to 19 min (15 faces) on 16 vCPUs (AMD EPYC), summing to 32 min.", "r²SCAN relaxation in a fixed cell, 6 runs (cell with vacuum): from 22 s (40 atoms, 9 k-points, 8 steps) to 55 s (100 atoms, 9 k-points, 7 steps) on 16 vCPUs (AMD EPYC), summing to 3.1 min.", "r²SCAN single point, 7 runs (cell with vacuum): from 11 s (60 atoms, 6 k-points) to 32 s (100 atoms, 9 k-points) on 16 vCPUs (AMD EPYC), summing to 2.3 min.", "r²SCAN single point, 4 runs: from 11 s (20 atoms, 48 k-points) to 18 s (20 atoms, 60 k-points) on 4 vCPUs (AMD EPYC), summing to 57 s.", "r²SCAN single point with band energies, 3 runs (cell with vacuum): from 48 s (60 atoms, 12 k-points, bands at 29 k-points) to 76 s (100 atoms, 12 k-points, bands at 22 k-points) on 16 vCPUs (AMD EPYC), summing to 3.3 min.", "r²SCAN single point with band energies, 2 runs (20 atoms, bands at 1 k-point): 8 s (24 k-points) and 8 s (36 k-points) on 4 vCPUs (AMD EPYC).", "HSE06 single point with band energies (20 atoms, 24 k-points, bands at 1 k-point): 11 s on 16 vCPUs (AMD EPYC).", "HSE06 single point, 2 runs (6 k-points, cell with vacuum): 30 s (40 atoms) and 66 s (60 atoms) on 16 vCPUs (AMD EPYC).", "Together these used 11 vCPU-hours.", "These runs were for 3 cuts of its faces together."]}}